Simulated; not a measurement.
{"property": "how strain changes a point defect's energies", "host": "orthorhombic NiSi", "formula": "NiSi", "defect": "Fe on a site of Ni", "symbol": "Fe_Ni", "method": "Plane-wave PAW DFT, in a supercell of 96 sites with 4×4×4 k-points, Methfessel–Paxton smearing of 0.2 eV and the defect's own symmetry, at 0 K and without vibrations, dispersion or spin–orbit coupling. It started on that site and was rattled and relaxed, and no other site was searched. PBEsol relaxed the atoms to 0.005 eV/Å without strain, and to 0.01 at each strain of the series. r²SCAN and RPBE each moved the atoms again, without strain. Each method has its own lattice and elastic constants, and its cutoff's middle is 390 eV in PBEsol, 570 eV in r²SCAN and 390 eV in RPBE. Each relaxed cell was searched for lower electronic states of that symmetry. A strained one starts from the unstrained structure and magnetic order, so another form may come lower under strain. Dipoles come from the stress less the perfect supercell's, averaged over the defect's own symmetry.", "known_error": "On about 4×4×4 k-points the main method (PBEsol, or RPBE in Fe, Co and Ni) missed 63 measured volumes of solutes and vacancies in elemental metals by just over 25% of their mean size on average, with every clear sign right, which narrowly fails a mark that was set beforehand. It was worst in iron and for both vacancies that were checked, whose contractions came out about twice the measured ones. No compound was checked. The series' departures from straight lines depend on the k-mesh, and are unsure.", "definitions": "Strain and stress are positive in tension. The conventional cell's a lies along x and its b in the plane of x and y, and tensors are listed as xx, yy, zz, yz, xz and xy. The elastic dipole is minus the formation energy's slope in the strain, with the atoms' chemical potentials fixed. The relaxation volume is that energy's slope in the pressure, where 1 Å³ is 6.24 meV/GPa. It's the crystal's change of volume at a fixed number of sites. An atom's listed neighbours are only its nearest, and may leave out bonds that are over about a tenth longer. Under biaxial strain the crystal is a film on the named plane with a free face, and under uniaxial stress a bar along the named direction with free sides, both by linear elasticity.", "notes": ["In this host the slopes under biaxial strain or uniaxial stress depend on the k-mesh, and are rough. In four repeats on a finer k-mesh in this host, a slope under biaxial strain or uniaxial stress moved by 12 to 43% of its record's largest."], "host_crystal": {"space_group": "Pnma", "a_b_c_Å": {"PBEsol": [5.099, 3.359, 5.511], "r²SCAN": [5.111, 3.345, 5.568], "RPBE": [5.213, 3.378, 5.667]}, "volume_per_atom_Å3": {"PBEsol": 11.8, "r²SCAN": 11.9, "RPBE": 12.48}, "bulk_modulus_GPa": {"PBEsol": 182, "r²SCAN": 179, "RPBE": 156}, "elastic_constants_in_PBEsol_GPa": {"C11": 294, "C12": 178, "C13": 100, "C22": 244, "C23": 165, "C33": 246, "C44": 119, "C55": 142, "C66": 141}}, "structure_in_PBEsol": {"point_group_within_0.04_Å": "m", "in_words": "One Fe has 6 Si at 2.23 to 2.33 Å, and lies on a site of Ni, which in the perfect crystal has 6 neighbours at a mean 2.33 Å.", "nearest_atoms_Å": ["Fe 0.00 0.00 0.00", "Si -1.65 0.00 -1.50", "Si -0.94 -1.65 1.22", "Si -0.94 1.65 1.22", "Si 0.82 0.00 2.14", "Si 1.55 1.65 -0.55", "Si 1.55 -1.65 -0.55"]}, "Bader_charges_and_volumes_in_PBEsol": "Fe -0.52 e and 11.9 Å³; the perfect host's Ni -0.57 e and 12.2 Å³; the perfect host's Si +0.57 e and 11.4 Å³", "elastic_dipole_eV": {"PBEsol": [-1.8, -2.2, 1.4, 0.0, 0.3, 0.0], "r²SCAN": [-2.1, -2.3, 1.7, 0.0, 0.5, 0.0], "RPBE": [-1.8, -2.5, 1.5, 0.0, 0.4, 0.0]}, "relaxation_volume_Å3": {"PBEsol": -0.3, "r²SCAN": -0.4, "RPBE": -0.5}, "slopes_of_the_formation_energy": {"meV_per_%_of_biaxial_strain": {"(0 0 1)": {"PBEsol": 55, "r²SCAN": 61, "RPBE": 58}}, "meV_per_%_of_strain_under_uniaxial_stress": {"[1 0 0]": {"PBEsol": -2, "r²SCAN": 2, "RPBE": -6}}}, "agreement_of_the_methods": "Each of the defect's volumes and slopes has 3 methods. Of the 1 that aren't close to zero, they agree on every sign, and their range is a median 9% of the largest size.", "series_in_PBEsol": {"hydrostatic_pressure": {"volume_change_%": [-1.5, 0.0, 1.5], "pressure_GPa": [2.82, 0.0, -2.63], "defect": {"change_in_formation_energy_meV": [-4, 0, 4], "mean_distance_from_Fe_to_its_6_nearest_Si_Å": [2.275, 2.284, 2.293]}}, "biaxial_strain_on_(0 0 1)": {"strain_%": [-2.0, -1.0, 0.0, 1.0, 2.0], "stress_GPa": [-6.68, -3.2, 0.0, 2.91, 5.59], "volume_change_per_unit_strain": 0.92, "defect": {"change_in_formation_energy_meV": [-125, -60, 0, 49, 92], "mean_distance_from_Fe_to_its_6_nearest_Si_Å": [2.269, 2.277, 2.284, 2.291, 2.299]}}, "uniaxial_stress_along_[1 0 0]": {"strain_%": [-1.0, 0.0, 1.0], "stress_GPa": [-1.74, 0.0, 1.46], "volume_change_per_unit_strain": 0.32, "defect": {"change_in_formation_energy_meV": [2, 0, -3], "mean_distance_from_Fe_to_its_6_nearest_Si_Å": [2.282, 2.284, 2.286]}}}, "run_times": ["PBEsol relaxation, in the DFT code (96 atoms): 98 s on 32 vCPUs (Intel Xeon).", "PBEsol relaxation and search for lower states of the perfect supercell, in the DFT code (96 atoms): 40 s on 32 vCPUs (AMD EPYC).", "PBEsol relaxation and search for lower states, in the DFT code (96 atoms): 889 s on 32 vCPUs (Intel Xeon).", "PBEsol relaxations and searches for lower states under strain of the perfect supercell, in the DFT code, 3 runs (96 atoms): 86 to 167 s each on 32 vCPUs (AMD EPYC).", "PBEsol relaxations and searches for lower states under strain, in the DFT code, 3 runs (96 atoms): 392 to 1,040 s each on 32 vCPUs (AMD EPYC, Intel Xeon).", "r²SCAN relaxation and search for lower states of the perfect supercell, in the DFT code (96 atoms): 93 s on 32 vCPUs (AMD EPYC).", "r²SCAN relaxation and search for lower states, in the DFT code (96 atoms): 726 s on 32 vCPUs (AMD EPYC).", "RPBE relaxation and search for lower states of the perfect supercell, in the DFT code (96 atoms): 44 s on 32 vCPUs (AMD EPYC).", "RPBE relaxation and search for lower states, in the DFT code (96 atoms): 334 s on 32 vCPUs (Intel Xeon)."]}